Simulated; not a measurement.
{"formula": "MgScGaS4", "space_group": "Pnma", "property": "electronic permittivity and Born charges", "method": {"name": "HSE06 perturbation theory, with the ions held, on the structure from r²SCAN", "program": "dft", "known_error": "In our tests of HSE06 on 19 crystals without moments, the electronic permittivity was typically 2% from the measured one, and at worst 35% too low."}, "notes": ["Those differ slightly, which adds to the error of any difference between the runs, and can by itself fail a check.", "The indices and the reflectance, at normal incidence, hold well below the gap and above the vibrations, and the polarisability is by Clausius and Mossotti's relation. A single permittivity is a mean over directions, and the single index and the reflectance follow from the mean electronic permittivity. The principal indices are listed lowest first, and the birefringence is their spread.", "Tensors have x along a and y in the plane of a and b, and a Born tensor is that of the atom at its site's listed position, with a row for each direction of the field. An element's sites are numbered in the structure's order.", "The structure's stability wasn't tested in HSE06.", "The remaining notes are on the crystal's structure and ground state.", "The gap in r²SCAN is typically 20 to 30% too narrow, by our tests."], "caution": "Some of these results are doubtful; see the notes after them.", "structure": {"cell": {"a": 12.864, "b": 7.454, "c": 6.085}, "sites": [["Mg", "4c", 0.234, 0.25, 0.4941], ["Sc", "4a", 0, 0, 0], ["Ga", "4c", 0.4098, 0.25, 0.9093], ["S", "4c", 0.0731, 0.25, 0.7494], ["S", "4c", 0.4095, 0.25, 0.2781], ["S", "8d", 0.1657, 0.5101, 0.2437]], "relaxed_in": "r²SCAN", "starting_structure": "a calculated one from the Open Quantum Materials Database"}, "values": {"electronic_permittivity": 5.34, "refractive_index": 2.31, "principal_refractive_indices": [2.225, 2.317, 2.387], "birefringence": 0.163, "reflectance_below_the_gap": 0.157, "electronic_polarisability_Å3_per_formula_unit": 20.6, "electronic_permittivity_tensor": [[4.95, 0, 0], [0, 5.37, 0], [0, 0, 5.7]], "born_charges_e": [{"site": "Mg", "mean": 2.54, "tensor": [[2.98, 0, 0.31], [0, 2.35, 0], [-0.07, 0, 2.3]]}, {"site": "Sc", "mean": 3.5, "tensor": [[2.84, -0.64, 0.47], [-0.67, 4.07, -0.58], [0.17, 0.06, 3.61]]}, {"site": "Ga", "mean": 2.45, "tensor": [[1.79, 0, 0.07], [0, 2.28, 0], [-0.07, 0, 3.3]]}, {"site": "S1", "mean": -2.12, "tensor": [[-2.01, 0, 0.15], [0, -2.19, 0], [0.35, 0, -2.15]]}, {"site": "S2", "mean": -2.22, "tensor": [[-1.54, 0, -0.26], [0, -2.11, 0], [-0.46, 0, -3.0]]}, {"site": "S3", "mean": -2.08, "tensor": [[-2.03, 0.22, -0.3], [0.23, -2.2, -0.01], [-0.42, 0.16, -2.02]]}]}, "ground_state": {"method": "r²SCAN", "program": "dft", "energy_above_hull_meV_per_atom": 0, "magnetic_order": "none"}, "notes_on_the_results": {"notes": ["The field's k-mesh was a little too coarse. So HSE06's response is corrected by two thirds of the change that r²SCAN shows from that mesh to a converged one, since HSE06's electronic permittivity changed by about that share in our tests. Uncorrected, the mean electronic permittivity is 5.23."]}, "run_times": {"this_property": ["HSE06 single point (28 atoms, 8 k-points): 33 s on 16 vCPUs (Intel Xeon).", "HSE06 DFPT permittivity and Born charges with their ground state (28 atoms, 8 k-points): 22 min on 32 vCPUs (Intel Xeon).", "r²SCAN DFPT permittivity and Born charges with their ground state (28 atoms, 8 k-points): 3.5 min on 16 vCPUs (Intel Xeon).", "r²SCAN DFPT permittivity and Born charges with their ground state (28 atoms, 36 k-points, further k-points of its own for the field's response): 69 s on 16 vCPUs (AMD EPYC).", "Together these used 13 vCPU-hours."]}}